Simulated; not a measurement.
{"formula": "ZnNi4O5", "space_group": "Immm", "property": "lattice thermal conductivity", "of": {"temperature_K": 300}, "method": {"name": "the phonons' Boltzmann equation with three-phonon, four-phonon and isotope scattering but none by spins, and wave-like tunnelling between branches, on forces from r²SCAN+U", "program": "The DFT code, phono3py 4.13 and FourPhonon 1.3, with our own scripts for the force constants", "known_error": "In our test of r²SCAN near 300 K on 44 crystals that are bonded in three dimensions, it lay typically 13% above single crystals' measured values and 50% above polycrystals', and one in ten was off by a factor of 2. None of those was a metal or a magnet, or held hydrogen."}, "notes": ["The crystal is taken as perfectly ordered, and any mixing of its elements on one kind of site, as in a solid solution, would usually lower the conductivity, and greatly if their masses differ widely.", "The conductivity is a mean over directions, for the perfect lattice as it is at 0 K, whether or not that survives to this temperature.", "The force constants were fitted to the forces in 64 randomly displaced supercells, with Born charges found by perturbation theory with PBEsol+U, on the crystal as relaxed in that, with a U of 6.2 eV on Ni.", "The strongest bonds set the cubic forces' share, which says little of a loosely held atom.", "The carriers' medians are weighted by the heat that each mode carries, and that of the free path needn't be the product of the other two. These medians follow whichever modes still carry the heat, so more scattering can raise them.", "Branches are counted from the lowest at each wavevector.", "The phonons' mesh has 990 wavevectors, and a listed mode's share of the heat is that of all its equivalent wavevectors together. The modes nearest Γ also stand for the longer waves that the mesh misses, so their shares, and those of the lowest frequencies, depend on the mesh.", "Tunnelling between branches is in the conductivity, and is left out of the shares of the heat and of the medians.", "The grains' walls are taken to scatter every phonon. The values by axis within one grain have the bulk crystal's tunnelling.", "An element's sites are numbered in the order in which the structure lists them.", "The heat capacity and the diffusivity too are the vibrations' alone.", "Wavevectors q are in the reciprocal axes of the conventional cell.", "The remaining notes are on the crystal's structure and ground state.", "In our tests on oxides of divalent Mn or Ni, the gap in r²SCAN with a U was mostly too narrow, by up to 1.8 eV.", "r²SCAN+U can choose the wrong magnetic order, or give one to a crystal that really has none."], "values": {"conductivity_W_per_m_K": 23, "conductivity_by_axis_W_per_m_K": {"a": 25, "b": 24, "c": 21}, "isotopically_pure_conductivity_W_per_m_K": 24, "conductivity_in_100_nm_grains_W_per_m_K": 10, "conductivity_by_axis_within_one_100_nm_grain_W_per_m_K": {"a": 12, "b": 10, "c": 8.1}, "frequency_below_which_heat_is_carried_in_100_nm_grains_cm-1": {"50%": 124, "90%": 281}, "percent_of_heat_by_the_lowest_three_branches_in_100_nm_grains": 55, "lattice_thermal_diffusivity_mm2_per_s": 6.4, "isochoric_heat_capacity_MJ_per_m3_K": 3.66, "heat_carriers": {"median_free_path_nm": 280, "median_speed_km_per_s": 3.6, "median_lifetime_ps": 47, "percent_of_heat_capacity_that_carries_half_the_heat": 0.25}, "frequency_below_which_heat_is_carried_cm-1": {"50%": 65, "90%": 217}, "percent_of_heat_by_frequency_cm-1": {"0 to 50": 35, "50 to 100": 34, "100 to 150": 14, "150 to 200": 5, "200 to 250": 6, "250 to 300": 3, "over 300": 3}, "percent_of_heat_by_branch": {"1": 46, "2": 17, "3": 17, "4": 3, "5": 2, "6": 1, "7 to 30": 14}, "modes_that_carry_the_most_heat": [{"branch": 1, "at": "q = (0, 0, 1/3)", "equivalent_wavevectors": 2, "frequency_cm-1": 28, "speed_km_per_s": 3.7, "lifetime_ps": 550, "percent_of_heat": 5.5}, {"branch": 1, "at": "q = (1/15, 0, 0)", "equivalent_wavevectors": 2, "frequency_cm-1": 27, "speed_km_per_s": 3.7, "lifetime_ps": 520, "percent_of_heat": 5.3}, {"branch": 1, "at": "q = (1/15, 0, 1/3)", "equivalent_wavevectors": 4, "frequency_cm-1": 39, "speed_km_per_s": 3.6, "lifetime_ps": 310, "percent_of_heat": 5.0}, {"branch": 1, "at": "q = (0, 1/11, 0)", "equivalent_wavevectors": 2, "frequency_cm-1": 26, "speed_km_per_s": 3.6, "lifetime_ps": 540, "percent_of_heat": 4.9}, {"branch": 2, "at": "q = (0, 1/11, 0)", "equivalent_wavevectors": 2, "frequency_cm-1": 26, "speed_km_per_s": 3.6, "lifetime_ps": 520, "percent_of_heat": 4.8}, {"branch": 1, "at": "q = (1/15, 1/11, 1/3)", "equivalent_wavevectors": 8, "frequency_cm-1": 47, "speed_km_per_s": 3.6, "lifetime_ps": 150, "percent_of_heat": 4.3}, {"branch": 2, "at": "q = (1/15, 0, 1/3)", "equivalent_wavevectors": 4, "frequency_cm-1": 39, "speed_km_per_s": 3.6, "lifetime_ps": 230, "percent_of_heat": 3.8}, {"branch": 3, "at": "q = (0, 1/11, 1/3)", "equivalent_wavevectors": 4, "frequency_cm-1": 71, "speed_km_per_s": 6.8, "lifetime_ps": 48, "percent_of_heat": 2.8}], "heat_capacity_weighted_anharmonic_linewidth_percent_of_frequency": 2.1, "cubic_forces_at_classical_thermal_displacements_percent_of_harmonic": 17, "four_phonon_percent_of_heat_carrying_phonons_scattering": 8, "tunnelling_percent_of_conductivity": 3}, "structure": {"cell": {"a": 2.974, "b": 4.195, "c": 14.848}, "sites": [["Zn", "2a", 0, 0, 0], ["Ni", "4i", 0, 0, 0.2008], ["Ni", "4i", 0, 0, 0.3994], ["O", "2d", 0.5, 0, 0.5], ["O", "4j", 0.5, 0, 0.102], ["O", "4j", 0.5, 0, 0.3003]], "relaxed_in": "r²SCAN+U (U = 2.4 eV on Ni)", "starting_structure": "a calculated one from the Materials Project"}, "ground_state": {"method": "r²SCAN+U", "program": "dft", "energy_above_hull_meV_per_atom": 24, "magnetic_order": "antiferromagnetic"}, "notes_on_the_results": {"notes": ["The forces are those of the antiferromagnetic state that was calculated, at 0 K. Its spins then have less symmetry than the crystal, so the fit averages the force constants over their domains, and misses the harmonic forces by 1.4%. Heat that the spins carry is left out, and so is their scattering of phonons. That scattering would lower the lattice's part, above all where the spins are disordered. In our test at 300 K, MnF₂, MnO and MnTe, and NiO and Fe₂O₃ with a U, came out at 0.7 to 1.4 times their measured conductivities, but Cr₂O₃ at 3.4 times.", "The conductivity would be 9% higher without four-phonon scattering, and unchanged in the relaxation-time approximation.", "Our own correction for the longest sound waves, which phono3py's mesh samples poorly, gives 17% of the conductivity.", "Tunnelling isn't calculated again for the mean values without four-phonon scattering, with one isotope of each element and in grains, but is held at 0.73 W/(m K).", "By the fitted force constants, the lowest optical mode at Γ is 139 cm⁻¹, moving the atoms mostly along a, with 80% of its kinetic energy on Zn and 17% on Ni (12% on Ni1); and the lowest mode of the waves that double the cell, at the zone-boundary point q = (0, 0, 1), is 80 cm⁻¹, moving the atoms mostly along b, with 43% of its kinetic energy on Ni (38% on Ni2), 39% on Zn and 18% on O.", "A separate calculation of its harmonic spectrum, by frozen waves, found no imaginary mode at its own wavevectors."]}, "run_times": {"this_property": ["Drawing of randomly displaced supercells: 2 s on 4 vCPUs (Intel Xeon).", "r²SCAN+U single point, 68 runs (spin-polarised): from 19 s (80 atoms, 4 k-points) to 2.0 min (100 atoms, 10 k-points) on 16 vCPUs, summing to 51 min.", "PBEsol+U single point (20 atoms, 60 k-points, spin-polarised): 19 s on 4 vCPUs (AMD EPYC).", "PBEsol+U single point (20 atoms, 225 k-points, spin-polarised): 15 s on 16 vCPUs (AMD EPYC).", "PBEsol+U relaxation (20 atoms, 60 k-points, spin-polarised, 5 steps): 10 s on 16 vCPUs (AMD EPYC).", "PBEsol+U single point with band energies, 2 runs (20 atoms, 225 k-points, spin-polarised): 14 s (bands at 10 k-points) and 41 s (bands at 114 k-points) on 16 vCPUs.", "PBEsol+U DFPT permittivity and Born charges with their ground state (20 atoms, 96 k-points, spin-polarised): 24 min on 32 vCPUs (Intel Xeon).", "phono3py and FourPhonon, phonon Boltzmann transport with three-phonon scattering and randomly sampled four-phonon processes, after a fit of force constants to given forces (10 atoms, 990 three-phonon q-points): 4.7 min on 16 vCPUs (AMD EPYC).", "Together these used 28 vCPU-hours."]}}